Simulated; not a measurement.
{"formula": "LuRuB2", "space_group": "Pnma", "property": "electric field gradients and quadrupole couplings", "method": {"name": "r²SCAN", "program": "dft", "known_error": "In our tests on 74 crystals, 83 quadrupole couplings of various elements lay typically 10% from the measured ones, and within 25% four times in five, though small ones can be far off."}, "notes": ["The gradients are for atoms at rest. Vzz is the tensor's principal value of largest size. A coupling is the size of eQVzz/h, for the isotope's tabulated quadrupole moment Q (Stone, IAEA, INDC(NDS)-0833, 2021).", "Spin–orbit coupling is left out, which can move the gradients at and beside Lu. In our tests it moved some heavy elements' by next to nothing, and Bi's in Bi₂Se₃ by over half."], "caution": "Some of these results are doubtful; see the notes after them.", "structure": {"cell": {"a": 5.788, "b": 5.237, "c": 6.26}, "sites": [["Lu", "4c", 0.0107, 0.25, 0.1665], ["Ru", "4c", 0.1806, 0.25, 0.6808], ["B", "8d", 0.1363, 0.583, 0.4633]], "relaxed_in": "r²SCAN", "starting_structure": "a measured one from the Crystallography Open Database"}, "values": {"sites": {"Lu": {"Vzz_1e21_V_per_m2": 8.06, "asymmetry": 0.43, "isotope": "175Lu", "quadrupole_coupling_size_MHz": 680, "highest_NQR_line_MHz": 143}, "Ru": {"Vzz_1e21_V_per_m2": 5.85, "asymmetry": 0.87, "isotope": "101Ru", "quadrupole_coupling_size_MHz": 65.1, "highest_NQR_line_MHz": 17.6}, "B": {"Vzz_1e21_V_per_m2": 0.38, "asymmetry": 0.81, "Vzz_axis": "at 86° to its shortest bond (to B)", "isotope": "11B", "quadrupole_coupling_size_MHz": 0.37, "highest_NQR_line_MHz": 0.204}}}, "ground_state": {"method": "r²SCAN", "program": "dft", "energy_above_hull_meV_per_atom": 0, "magnetic_order": "none"}, "notes_on_the_results": {"notes": ["By Löwdin's projections, B's p orbital along the axis of Vzz holds 0.83 electrons, and the two across it 0.88 each on average. These counts move charge from anions to cations, so they compare only between sites with like neighbours, and to about 0.03 electron. In our tests an imbalance of under 0.2 electron followed the gradient poorly.", "At Lu and Ru, a coarser mesh of k-points may change the gradient by up to a quarter, or by 0.04 × 10²¹ V/m² where it is small.", "Where the asymmetry is near 1, Vzz's sign and axis say little."]}, "run_times": {"this_property": ["r²SCAN single point with electric field gradients, 2 runs (16 atoms): 14 s (490 k-points) and 20 s (1,008 k-points) on 16 vCPUs (AMD EPYC).", "r²SCAN single point (16 atoms, 490 k-points): 23 s on 16 vCPUs (AMD EPYC).", "Together these used 15 vCPU-minutes."]}}